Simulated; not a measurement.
{"formula": "In2GaAlS6", "space_group": "C2/c", "property": "band gap under pressure", "method": {"name": "r²SCAN, from cells of slightly less and more volume with the shape and atoms relaxed, at 0 K", "program": "dft", "known_error": "In our tests of r²SCAN on nine mostly stiff crystals without moments, the gap's dE/d ln V was on average 1.0 eV from the measured one and its dE/dP 7 meV per GPa, though a soft crystal's error per GPa can be many times that."}, "notes": ["The remaining notes are on the crystal's structure and ground state.", "The gap in r²SCAN is typically 20 to 30% too narrow, by our tests."], "caution": "Some of these results are doubtful; see the notes after them.", "structure": {"cell": {"a": 11.557, "b": 15.7, "c": 5.907, "beta": 120.49}, "sites": [["In", "8f", 0.1293, 0.0845, 0.0802], ["Ga", "4e", 0, 0.3202, 0.25], ["Al", "4e", 0, 0.6745, 0.25], ["S", "8f", 0.1105, 0.4083, 0.6078], ["S", "8f", 0.1298, 0.0774, 0.6438], ["S", "8f", 0.131, 0.2515, 0.1239]], "relaxed_in": "r²SCAN", "starting_structure": "a calculated one from the Alexandria database"}, "values": {"gap_slope_with_pressure_meV_per_GPa": null, "gap_slope_with_log_volume_eV": null, "least_direct_gap_slope_with_log_volume_eV": null, "hydrostatic_bulk_modulus_GPa": 33.2}, "ground_state": {"method": "r²SCAN", "program": "dft", "energy_above_hull_meV_per_atom": 56, "band_gap_eV": 1.74, "magnetic_order": "none"}, "notes_on_the_results": {"notes": ["With 2% less and more volume (steps of 0.02 in ln V), and the shape and atoms relaxed, the pressure changes by +0.69 and −0.64 GPa, which is a bulk modulus of 33.2 GPa. Each 1% of volume changes a by 0.32%, b by 0.28% and c by 0.54%, and the angles too.", "The r²SCAN gap changes by −26 meV when squeezed and by −22 meV when stretched. Those make no single slope. The squeezed side alone gives a dE/d ln V of 1.31 eV and the stretched side −1.08, and neither counts as a result.", "The least direct gap changes by −26 meV when squeezed and by −22 meV when stretched. Those make no single slope. The squeezed side alone gives a dE/d ln V of 1.31 eV and the stretched side −1.08, and neither counts as a result."]}, "run_times": {"this_property": ["r²SCAN relaxation in a fixed cell, 9 runs (20 atoms, 96 k-points): from 18 s (3 steps) to 71 s (6 steps) on 16 vCPUs, summing to 5.2 min.", "r²SCAN single point with band energies, 3 runs (20 atoms, 24 k-points): from 22 s (bands at 52 k-points) to 37 s (bands at 57 k-points) on 16 vCPUs (Intel Xeon), summing to 88 s.", "Together these used 1.8 vCPU-hours."]}}